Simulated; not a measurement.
{"formula": "Ag2HgGeS4", "space_group": "Pc", "property": "surface energy and band edges", "of": {"face": "(0 1 1)", "terminations": ["Ag, with S at 0.13 Å beneath it as cut", "Ag, with S at 0.22 Å and AgS at 0.46 Å beneath it as cut"]}, "method": {"name": "r²SCAN on a slab", "program": "dft"}, "notes": ["The cut breaks 5.7 Ag–S (2.55 to 2.59 Å) and 2.8 Hg–S (2.54 to 2.61 Å) bonds per nm², for the two new faces together.", "The slab's two sides differ, so its energy and stress are their means, and any pair of numbers is in the order of the terminations.", "The slab is bare and stoichiometric. A learned potential (PET-OMat) chose its cut.", "The values leave out spin–orbit coupling.", "The remaining notes are on the crystal's structure and ground state.", "r²SCAN puts Cu's and Ag's filled d levels too high, so such a compound's gap is typically 0.6 to 1.1 eV too narrow, and can close."], "caution": "Some of these results are doubtful; see the notes after them.", "structure": {"cell": {"a": 6.661, "b": 6.928, "c": 10.405, "beta": 129.46}, "sites": [["Ag", "2a", 0, 0.1512, 0], ["Ag", "2a", 0.2283, 0.317, 0.7537], ["Hg", "2a", 0.7211, 0.3116, 0.2383], ["Ge", "2a", 0.491, 0.1822, 0.4975], ["S", "2a", 0.1596, 0.1835, 0.5001], ["S", "2a", 0.3676, 0.3322, 0.267], ["S", "2a", 0.6081, 0.1179, 0.9922], ["S", "2a", 0.8278, 0.3295, 0.7285]], "relaxed_in": "r²SCAN", "starting_structure": "a calculated one from the Materials Project", "slab": {"atoms": 48, "thickness_A": 15.7, "surface_cell": {"a": 6.66, "b": 10.61, "gamma": 90.3}}}, "values": {"mean_surface_energy_J_per_m2": null, "ionisation_energy_eV": null, "electron_affinity_eV": null}, "ground_state": {"method": "r²SCAN", "program": "dft", "energy_above_hull_meV_per_atom": 0, "magnetic_order": "none"}, "notes_on_the_results": {"notes": ["As cut, the slab seems to have an electric field inside, from a polar cut or from charge that passes between its sides, and it wasn't relaxed. Another termination of this face needn't have one. Such a field tilts a slab's levels, and makes its energy depend on its thickness. So its figures are unreliable, and none is given as a value."], "on_the_method": {"known_error": "None applies, since it gives no value."}}, "run_times": {"this_property": ["The learned potential PET-OMat, first guess at the structure, which DFT may not use (16 atoms): 11 s on 4 vCPUs (AMD EPYC).", "The learned potential PET-OMat, screening and relaxations of candidate slabs, 4 runs (at most 128 atoms): from 89 s (1 face) to 11 min (16 faces) on 16 vCPUs (AMD EPYC), summing to 17 min.", "r²SCAN relaxation in a fixed cell, 4 runs (cell with vacuum): from 47 s (32 atoms, 12 k-points, 6 steps) to 4.0 min (96 atoms, 6 k-points, 7 steps) on 16 vCPUs (AMD EPYC), summing to 8.9 min.", "r²SCAN single point, 21 runs: from 12 s (16 atoms, 100 k-points) to 13 min (144 atoms, 18 k-points, cell with vacuum) on 16 vCPUs, summing to 54 min.", "r²SCAN single point (32 atoms, 6 k-points, cell with vacuum): 40 s on 4 vCPUs (AMD EPYC).", "r²SCAN single point with band energies, 2 runs (cell with vacuum): 3.1 min (48 atoms, 20 k-points, bands at 20 k-points) and 5.5 min (96 atoms, 9 k-points, bands at 14 k-points) on 16 vCPUs (AMD EPYC).", "r²SCAN single point with band energies (16 atoms, 54 k-points, bands at 1 k-point): 37 s on 4 vCPUs (AMD EPYC).", "HSE06 single point with band energies (16 atoms, 54 k-points, bands at 1 k-point): 39 s on 32 vCPUs (AMD EPYC).", "HSE06 single point (32 atoms, 6 k-points, cell with vacuum): 6.0 min on 16 vCPUs (AMD EPYC).", "Together these used 26 vCPU-hours.", "These runs were for 6 cuts of its faces together."]}}